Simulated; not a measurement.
{"material": "amorphous Si₇₅Al₂₅ oxynitride with 49% N", "family": "silicate glasses and oxynitrides", "design": {"base": "Si", "second": "Al", "second_percent": 25, "third": null, "third_percent": 0, "fourth": null, "fourth_percent": 0, "nitrogen": 49}, "nominal_atomic_percent": {"Al": 9.98, "N": 29.45, "O": 30.65, "Si": 29.93}, "method": "One cell of this glass, which learned potentials quenched from the melt and DFT then relaxed. One cell's values scatter about the glass's. Springs kept the hot anions from pairing. So fast a quench leaves more disorder than a real glass has, and the composition may really crystallise or unmix. VASP then calculated the cells in r²SCAN+rVV10 at one k-point, without spin. A learned potential proposes how the ions follow a strain or a field, and directions in which it slides are pinned. That can leave one cell's modulus a fifth too high. The moduli are Voigt's averages, an upper bound. Neighbours are counted within 1.32 times the cation's usual distance to its three nearest anions, and their means are over the cations. The mean bond length averages each kind of bond's median. The formation energy is from the elements' crystals and molecules, with no correction. The electrons' responses are plain r²SCAN's. The spectrum is of independent electrons on a finer mesh, with the empty bands raised by HSE06's shift. Tauc's line is fitted where α is 30,000 to 200,000 per cm, and no gap is given where it ends well below the cells' lowest transitions. The index is at 633 nm, from ε∞ in a finite field, with that spectrum's dispersion.", "check_against_measurements": {"summary": "Against measurements on dense films and bulk glasses of oxides and oxynitrides, this method's mean error, and its root-mean-square error in a change, were: density 1% low and 5% (45 cases); Young's modulus 18% low and 21% (29 cases); index 1% high and 3% (34 cases); dielectric constant κ 3% low and 37% (76 cases); Tauc gap 13% low and 23% (31 cases, and 1 with no value). Over amorphous materials of all sorts, they were 1% high and 2% for 50 bond lengths, and 1% high and 13% for 53 coordination numbers. No formation energy or thermal conductivity was compared.", "properties": {"density": {"bar": "met", "least_change_taken_as_resolved": "12%"}, "Young's modulus": {"bar": "missed, with an error in a change of 21% (23% among films), against a bar of 11% and 64% for predicting no change", "least_change_taken_as_resolved": "26%"}, "refractive index": {"bar": "missed, with an error in a change of 4.1% among films, against a bar of 3.5% and 19% for predicting no change", "least_change_taken_as_resolved": "7%"}, "dielectric constant κ": {"bar": "missed, with an error in a change of 37% (45% among films), against a bar of 15% and 90% for predicting no change", "least_change_taken_as_resolved": "45%"}, "Tauc gap": {"bar": "missed, with an error in a change of 23%, against a bar of 9% and 39% for predicting no change", "least_change_taken_as_resolved": "26%"}, "mean bond length": {"bar": "missed, with an error in a change of 2.7% among films, against a bar of 2% and 22% for predicting no change", "least_change_taken_as_resolved": "4%"}, "mean coordination number": {"bar": "missed, with an error in a change of 13% (15% among films), against a bar of 10% and 69% for predicting no change", "least_change_taken_as_resolved": "17%"}}}, "atoms_in_the_cell": {"Al": 9, "N": 29, "O": 30, "Si": 30}, "density_g_per_cm3": 2.856, "youngs_modulus_gpa": 177.981, "mean_coordination": 4.077, "mean_bond_length_angstrom": 1.729, "formation_energy_ev_per_atom": -2.017, "bulk_modulus_gpa": 119.673, "shear_modulus_gpa": 71.071, "failures": [], "structure_from_the_learned_potential": {"cubic_cell_side_angstrom": 10.475, "positions_angstrom": {"Al": [[6.457, 2.977, 0.912], [4.179, 1.28, 2.094], [8.277, 1.898, 3.039], [1.694, 9.795, 6.207], [3.292, 4.124, 1.225], [4.354, 0.395, 9.771], [7.106, 8.991, 5.826], [6.975, 4.706, 4.062], [8.722, 9.287, 3.201]], "N": [[0.292, 3.055, 5.248], [6.462, 9.238, 10.371], [5.388, 0.117, 8.261], [4.892, 1.125, 5.414], [3.093, 3.359, 4.817], [1.888, 1.188, 6.399], [9.849, 2.832, 2.495], [0.942, 8.267, 5.331], [9.793, 4.811, 6.66], [3.319, 5.163, 2.656], [4.666, 7.468, 1.576], [8.563, 8.526, 4.873], [5.314, 1.135, 0.698], [5.489, 8.684, 5.029], [9.186, 1.977, 7.25], [5.156, 6.811, 9.348], [1.155, 5.533, 4.518], [2.52, 0.966, 9.534], [1.327, 3.263, 7.99], [5.845, 6.126, 3.65], [5.16, 4.674, 0.91], [8.454, 9.902, 8.722], [3.398, 6.498, 5.005], [7.017, 8.141, 7.813], [0.137, 5.436, 9.192], [9.683, 7.544, 7.403], [8.853, 4.991, 3.955], [6.551, 2.54, 7.219], [2.877, 4.801, 10.029]], "O": [[2.09, 8.544, 2.193], [4.138, 10.088, 2.845], [2.932, 2.353, 1.364], [0.928, 3.193, 0.066], [7.369, 3.687, 2.423], [5.009, 2.365, 3.078], [5.78, 3.843, 5.005], [7.132, 9.72, 2.464], [0.843, 0.836, 1.309], [7.832, 2.175, 4.704], [1.045, 9.016, 10.353], [7.129, 3.239, 9.805], [9.075, 5.145, 1.051], [1.571, 6.318, 7.083], [9.865, 8.719, 2.041], [1.574, 1.352, 3.673], [3.965, 2.206, 7.788], [9.459, 0.491, 3.293], [7.612, 1.443, 1.392], [3.888, 9.273, 0.22], [0.241, 0.566, 8.903], [5.626, 6.413, 6.419], [7.366, 0.19, 6.349], [7.235, 5.331, 8.116], [3.03, 9.588, 5.135], [8.843, 7.302, 9.944], [5.055, 4.315, 8.582], [0.596, 6.74, 0.964], [2.079, 9.314, 7.897], [10.154, 10.013, 6.573]], "Si": [[6.739, 9.675, 8.695], [6.693, 0.07, 1.14], [9.529, 0.415, 7.829], [1.782, 6.837, 5.514], [1.392, 4.29, 9.378], [0.239, 1.42, 2.734], [1.464, 10.004, 9.174], [4.714, 2.723, 4.639], [6.604, 3.804, 8.404], [4.85, 5.863, 2.287], [1.759, 2.249, 5.058], [5.238, 1.42, 7.128], [4.474, 10.008, 4.781], [5.048, 6.965, 4.98], [7.764, 1.785, 6.256], [9.877, 8.464, 5.91], [8.653, 8.155, 8.569], [9.021, 4.273, 2.409], [1.692, 1.82, 0.369], [0.724, 8.307, 1.316], [6.198, 6.599, 7.904], [10.387, 3.196, 6.921], [9.865, 6.148, 0.062], [0.036, 6.047, 7.587], [5.209, 8.058, 0.054], [4.516, 5.213, 9.801], [3.618, 8.792, 1.861], [10.214, 4.684, 4.949], [2.376, 1.922, 7.825], [2.773, 5.016, 4.236]]}}, "structure_relaxed_by_dft": {"cubic_cell_side_angstrom": 10.466, "positions_angstrom": {"Al": [[6.455, 2.971, 0.912], [4.179, 1.287, 2.097], [8.27, 1.892, 3.033], [1.696, 9.78, 6.208], [3.289, 4.115, 1.216], [4.351, 0.403, 9.763], [7.097, 8.986, 5.825], [6.967, 4.701, 4.051], [8.711, 9.282, 3.201]], "N": [[0.293, 3.05, 5.245], [6.449, 9.234, 10.37], [5.379, 0.117, 8.258], [4.887, 1.127, 5.419], [3.09, 3.356, 4.826], [1.884, 1.183, 6.396], [9.841, 2.829, 2.486], [0.944, 8.261, 5.327], [9.781, 4.809, 6.648], [3.326, 5.134, 2.659], [4.652, 7.458, 1.568], [8.554, 8.522, 4.873], [5.319, 1.144, 0.695], [5.481, 8.675, 5.035], [9.18, 1.972, 7.245], [5.147, 6.81, 9.329], [1.153, 5.525, 4.515], [2.52, 0.966, 9.525], [1.326, 3.265, 7.978], [5.84, 6.122, 3.642], [5.154, 4.675, 0.901], [8.448, 9.895, 8.719], [3.395, 6.5, 4.985], [7.008, 8.135, 7.808], [0.132, 5.435, 9.184], [9.673, 7.543, 7.398], [8.841, 4.982, 3.948], [6.546, 2.542, 7.214], [2.875, 4.798, 10.013]], "O": [[2.084, 8.541, 2.197], [4.135, 10.085, 2.831], [2.93, 2.344, 1.349], [0.92, 3.194, 0.064], [7.353, 3.678, 2.422], [5.007, 2.366, 3.083], [5.786, 3.843, 5.01], [7.116, 9.712, 2.478], [0.836, 0.831, 1.302], [7.823, 2.161, 4.695], [1.048, 8.993, 10.342], [7.135, 3.239, 9.801], [9.042, 5.141, 1.043], [1.563, 6.306, 7.067], [9.848, 8.714, 2.037], [1.584, 1.356, 3.66], [3.959, 2.206, 7.791], [9.456, 0.489, 3.293], [7.611, 1.437, 1.388], [3.875, 9.273, 0.218], [0.258, 0.558, 8.896], [5.628, 6.4, 6.406], [7.349, 0.188, 6.36], [7.239, 5.329, 8.105], [3.017, 9.592, 5.11], [8.826, 7.298, 9.941], [5.057, 4.311, 8.573], [0.588, 6.721, 0.976], [2.104, 9.3, 7.893], [10.162, 10.006, 6.578]], "Si": [[6.732, 9.667, 8.69], [6.688, 0.065, 1.145], [9.521, 0.417, 7.834], [1.782, 6.831, 5.499], [1.39, 4.293, 9.365], [0.24, 1.42, 2.731], [1.48, 9.984, 9.17], [4.71, 2.728, 4.643], [6.609, 3.802, 8.396], [4.845, 5.852, 2.284], [1.758, 2.245, 5.057], [5.237, 1.419, 7.128], [4.473, 10.002, 4.79], [5.045, 6.959, 4.972], [7.758, 1.782, 6.252], [9.871, 8.464, 5.902], [8.645, 8.149, 8.562], [9.005, 4.266, 2.402], [1.68, 1.818, 0.361], [0.719, 8.293, 1.321], [6.192, 6.592, 7.895], [10.373, 3.192, 6.916], [9.844, 6.142, 0.061], [0.027, 6.043, 7.58], [5.199, 8.051, 0.052], [4.511, 5.214, 9.787], [3.615, 8.783, 1.865], [10.2, 4.675, 4.941], [2.37, 1.923, 7.814], [2.772, 5.006, 4.233]]}}, "run_times": ["melt and quench on the learned potential PET-MAD-S 1.6 (with VASP's single points, to correct its pressure), 6 runs (98 to 103 atoms): 5,705 to 6,032 s each on 4 vCPUs (AMD EPYC).", "r²SCAN+rVV10 relaxation in VASP, 6 runs (98 to 103 atoms): 199 to 409 s each on 16 vCPUs (AMD EPYC, Intel Xeon).", "r²SCAN response to a field in VASP, 4 runs (100 to 103 atoms): 661 to 1,029 s each on 16 vCPUs (AMD EPYC).", "r²SCAN+rVV10 force constants in VASP, 4 runs (100 to 103 atoms): 535 to 677 s each on 16 vCPUs (AMD EPYC).", "r²SCAN+rVV10 elastic constants in VASP, 6 runs (98 to 103 atoms): 581 to 805 s each on 16 vCPUs (AMD EPYC).", "HSE06 levels in VASP, 4 runs (100 to 103 atoms): 94 to 115 s each on 16 vCPUs (AMD EPYC, Intel Xeon).", "r²SCAN optical spectrum in VASP, 4 runs (100 to 103 atoms): 348 to 487 s each on 16 vCPUs (AMD EPYC, Intel Xeon)."]}